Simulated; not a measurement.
{"formula": "AgZn(SeO4)2", "space_group": "C2/m", "property": "magnetic ground state among collinear orders", "method": {"name": "r²SCAN", "program": "dft", "known_error": "On insulators without a U in our tests, it told rightly whether a magnet has a net moment or is an antiferromagnet in 124 of 135, missed measured ordered moments by 0.4 μB on average, and gave an order to 9 of 22 that really have none. Its competing phases and elements may have used one too. Put on one zero, their energies agreed within 0.13 meV per atom in nine of ten, but about one magnetic run in fifty ended in another state."}, "notes": ["The moments are spins alone, and a site's is that within a sphere whose radius is about 0.4 of its atom's shortest bond.", "A label such as O2 counts that element's sites, in the structure's order."], "caution": "Some of these results are doubtful; see the notes after them.", "structure": {"cell": {"a": 8.257, "b": 5.569, "c": 6.933, "beta": 92.29}, "sites": [["Ag", "2a", 0, 0, 0], ["Zn", "2c", 0, 0, 0.5], ["Se", "4i", 0.3505, 0, 0.2685], ["O", "4i", 0.2379, 0, 0.4558], ["O", "4i", 0.2524, 0, 0.0556], ["O", "8j", 0.0315, 0.2582, 0.7251]], "relaxed_in": "r²SCAN", "starting_structure": "a calculated one, made by putting other elements into a structure from the Materials Project or the Crystallography Open Database and relaxing it with the learned potential PET-OMat"}, "values": {"magnetic_order": "antiferromagnetic", "kind_of_order_is_decided_in_this_method": true, "net_moment_μB_per_formula_unit": 0.0, "site_moments_μB": {"Ag": [0.47, -0.47], "O2": [0.1, -0.1], "O3": [0.03, -0.03]}, "list_of_orders": [{"order": "the ground state's order (spins opposed in half of the Ag–Ag pairs at 4.98 Å and none at 6.93 Å)", "energy_meV_per_magnetic_atom": -8.8}, {"order": "spins opposed in half of the Ag–Ag pairs at 4.98 Å and all at 6.93 Å", "energy_meV_per_magnetic_atom": -8.5}, {"order": "spins opposed in all of the Ag–Ag pairs at 4.98 Å and all at 6.93 Å", "energy_meV_per_magnetic_atom": -1.5}, {"order": "spins opposed in all of the Ag–Ag pairs at 4.98 Å and none at 6.93 Å", "energy_meV_per_magnetic_atom": -1.2}, {"order": "parallel spins", "energy_meV_per_magnetic_atom": 0}]}, "ground_state": {"method": "r²SCAN", "program": "dft", "energy_above_hull_meV_per_atom": 17}, "notes_on_the_results": {"notes": ["By their coarse meshes of k-points, the list's energies can be several meV off.", "Spins are opposed in half of the Ag–Ag pairs at 4.98 Å and in all at 5.57 Å. The spins form alternating (110) layers, 4.6 Å apart.", "This is the lowest state found from seven collinear starts. The list's distances and energies, per Ag, are from rougher runs with fewer k-points, on the structure relaxed from parallel spins. With the full k-points, and relaxed only where that promised a gain, this state lies 8.8 meV per Ag below parallel spins. Relaxing this order promised next to no gain, so its structure is the one to which the parallel start relaxed. The list leaves out further states, from −0.4 up.", "Without a U, the gap in r²SCAN of a compound with moments on an open d shell can be several times too narrow."]}}